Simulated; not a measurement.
{"formula": "Sr2Pd6GaSn", "space_group": "C2/m", "property": "optical response and colour of a metal", "method": {"name": "r²SCAN", "program": "dft", "known_error": "In our tests on 21 metals, its reflectance near 633 nm missed the measured one by 4 percentage points in the median, but by 19 to 28 in copper, TiN and AuAl₂, and in an earlier test by 38 in VN."}, "notes": ["The spectrum is that of independent particles, without local fields or spin–orbit coupling. The free electrons' damping isn't calculated, but taken as 0.1 eV. The transitions between bands are smeared by 0.1 eV, and their lifetimes, which would smooth peaks and dips, are left out.", "A reflectance is a flat surface's at normal incidence, and the colour is that of its mirror reflection in daylight. They and ε are means over polarisations. The film is free-standing and has that mean ε, and the sunlight is AM1.5G. The sphere is far smaller than the wavelength, and a value for a range is a mean over photon energy. The dip is the lowest clear local minimum from 390 to 750 nm, and its place is only rough.", "The lowest plasmon is taken as the first energy at which ε₁ rises through zero with an ε₂ under 2, or under 5 if that zero is sharp. The strongest peak of energy loss can lie far higher. Over 8 eV ε₁ often grazes zero, so the plasmon can be many eV wide, and another zero could have counted. Its energy hasn't been tested against measurement."], "values": {"unscreened_plasma_energy_of_free_electrons_eV": 3.51, "least_unscreened_plasma_energy_over_polarisations_eV": 3.11, "polarisation_of_plasmon_and_onset": "in the direction in which the crystal conducts best", "lowest_plasmon_eV": 9.05, "interband_onset_eV": null, "reflectance_percent": {"450 nm": 57, "550 nm": 52, "633 nm": 49, "650 nm": 49}, "permittivity_at_633_nm": {"ε1": 1.7, "ε2": 17}, "dip_in_reflectance": {"wavelength_nm": 720, "reflectance_percent": 48}, "interband_ε2": {"0.5 eV": 52, "0.75 eV": 35, "1 eV": 22, "1.25 eV": 16, "1.5 eV": 16, "2 eV": 17, "3 eV": 9.6, "5 eV": 3.9}, "colour_CIELAB": {"L*": 77, "a*": -1, "b*": -4, "C*": 5}, "sunlight_absorbed_by_an_opaque_piece_percent": 44, "daylight_through_a_10_nm_film_percent": 26, "width_of_hyperbolic_range_eV": 0.0, "absorption_of_a_small_sphere_in_water_um2_per_um3": {"400 to 700 nm": 19, "700 to 1350 nm": 7.7}, "mean_interband_ε2_from_800_to_2500_nm": 26}, "structure": {"cell": {"a": 12.252, "b": 5.607, "c": 8.577, "beta": 132.32}, "sites": [["Sr", "4i", 0.2531, 0, 0.7141], ["Pd", "4i", 0.2468, 0, 0.1009], ["Pd", "8j", 0.0131, 0.2463, 0.7691], ["Ga", "2a", 0, 0, 0], ["Sn", "2d", 0, 0.5, 0.5]], "relaxed_in": "r²SCAN", "starting_structure": "a calculated one from the Alexandria database"}, "ground_state": {"method": "r²SCAN", "program": "dft", "energy_above_hull_meV_per_atom": 79, "magnetic_order": "none"}, "notes_on_the_results": {"notes": ["The free electrons' plasma energy is 3.51 eV (3.9 at 20° from c, 3.5 along b and 3.1 at 22° from a). The plasmon is given for light polarised in the direction in which the crystal conducts best. That polarisation's ε₁ first rises through zero at 1.73 eV, but with an ε₂ of 15 that is too damped to count as a plasmon. The lowest zero that is sharp, or has little loss, is the plasmon at 9.05 eV.", "For light polarised in the direction in which the crystal conducts best, the ε₂ of the transitions between bands is already over 1 at 0.3 eV, the lowest energy that is looked at, so no onset is given. A clear window, in which it stays under 1 just above the plasmon, is looked for only where the plasmon lies under 5 eV.", "At 633 nm, depending on the polarisation, the reflectance runs from 47 to 51%, a contrast of 4 points.", "The absorption of a small sphere of it in water has no strong, clear peak between 0.5 and 5 eV, but rises to 92 μm² per μm³ by 5 eV. The sphere's plasmon needs ε₁ near −3.5 and a small ε₂.", "From 5.35 eV to 7.51 eV, ε₁ is negative for one polarisation and positive for another, and that is the widest of several such stretches. But to count as hyperbolic it has to be larger in size than ε₂ in both, and no such range is 0.05 eV wide. Within that stretch it comes nearest at 6.52 eV, where ε is −0.90 + 3.0i along c and 0.98 + 2.8i along b."]}, "run_times": {"this_property": ["r²SCAN single point with independent-particle optics (10 atoms, 288 k-points, 144-point k-mesh for the optics, 181 bands, k·p interpolation between the k-points): 89 s on 16 vCPUs (Intel Xeon)."]}}